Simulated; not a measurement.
{"formula": "SrTiO3", "space_group": "Pm-3m", "property": "a dopant's or impurity's charge states, levels and formation energy", "of": {"defect": "Ga on Ti's site"}, "series": ["Guests on Ti's site in SrTiO3 (Pm-3m)", "Ga on Ti's site in different crystals"], "results": {"r²SCAN": {"method": {"name": "r²SCAN supercell at one k-point, searched from several starting structures in PBEsol, corrected for its size, and set against HSE06's band edges, with the energies of the states that are stable or nearly so from a larger supercell of 130 atoms", "program": "VASP 6.6.1 for the supercells and the alignment of the band edges, and our DFT code for the host's permittivities, gap in HSE06 and competing phases, with our own scripts for the search, the relaxations and the size correction", "known_error": "As it's run here, 23 levels of single acceptors were 0.20 eV from measured ones on average, or 48% of their mean depth, and mostly too deep. It gave no value for 1 more, which may be the harder ones. The tests of the method as it's run here weren't blind: the calculation, and our rules for which values count, were refined after results on those cases had been seen, though nothing was fitted to them. With earlier builds and no larger supercell, a blind test missed our pass mark on 15 acceptors, whose depths were 0.20 eV from measured ones on average (75% of the mean depth), and mostly too large. Formation energies were checked only for 8 interstitial 3d metals in Si, and were 0.43 eV (16%) from measured ones on average, and mostly too low.", "formation_energies": "They are VASP's, all raised by 0.06 eV, which is our DFT code's difference from it on single points at a charge of −1, each with its own elements. That is because VASP's PAW files here are lighter."}, "values": {"host_band_gap_in_HSE06_eV": 3.33, "stable_charges": [1, -1], "transition_levels": [{"charges": "+1/-1", "above_valence_band_eV": 0.43, "below_conduction_band_eV": 2.9}], "formation_energy_with_fermi_level_at_valence_band_top_eV": {"+1": 0.83, "-1": 1.68}, "formation_energy_with_fermi_level_in_mid_gap_eV": 0.02, "growth_for_these_energies": {"favours_the_defect": "most", "chemical_potentials_from_elements_at_0_K_eV": {"Ga": -3.88, "Ti": -8.87}, "in_equilibrium_with": ["O₂ gas at 1000 K and 1 bar", "solid Sr₃Ga₄O₉ from the Materials Project", "solid Sr₄Ti₃O₁₀ from the Materials Project"]}, "further_charges_may_be_stable": true}, "bader_charges": {"method": "Bader's partition of r²SCAN's density in our DFT code, on VASP's structures and spins, in units of e. They are usually much smaller than formal charges.", "by_the_cell's_charge": {"+1": {"guest": 1.97, "atom_that_it_replaces": 2.34, "nearest_neighbours": [{"element": "O", "count": 5, "mean_charge": -1.34, "in_the_perfect_crystal": -1.32}]}, "−1": {"guest": 2.03, "atom_that_it_replaces": 2.34, "nearest_neighbours": [{"element": "O", "count": 6, "mean_charge": -1.35, "in_the_perfect_crystal": -1.32}]}}}, "second_code": {"method": "Our DFT code repeated the stable states in r²SCAN as single points on VASP's structures and spins, with its own PAW files and its own energies of the elements. It then searched each for a lower electronic state, with the spin free and the atoms held. The structures, the band edges, any change in a larger supercell and any hydrogen-like estimate are taken from the first calculation, so those aren't checked.", "levels_above_valence_band": {"(+1/−1)": {"VASP_eV": 0.43, "dft_eV": 0.47, "difference_as_percent_of_the_gap": 1.5}}, "formation_energy_from_the_elements_in_mid_gap": {"VASP_eV": 4.95, "dft_eV": 5.01, "difference_as_percent": 1.3}, "search_by_charge": {"+1": "It found no state more than 0.05 eV lower.", "−1": "It found no state more than 0.05 eV lower."}}}, "HSE06": {"method": {"name": "HSE06 supercell at one k-point, with the atoms relaxed from where r²SCAN left them after a search in PBEsol, and corrected for its size, with r²SCAN's changes of energy in a larger supercell of 130 atoms", "program": "Our DFT code, after the semilocal runs in VASP 6.6.1, with our own scripts for the search, the relaxations and the size correction", "known_error": "As it's run here, 22 levels of single acceptors were 0.12 eV from measured ones on average, or 29% of their mean depth. It gave no value for 2 more, which may be the harder ones. The tests of the method as it's run here weren't blind: the calculation, and our rules for which values count, were refined after results on those cases had been seen, though nothing was fitted to them."}, "values": {"host_band_gap_eV": 3.33, "stable_charges": [1, -1], "transition_levels": [{"charges": "+1/-1", "rests_on": "a bond between the host's own O atoms, which the guest hardly binds or doesn't bind, in the structure that was found", "above_valence_band_eV": 0.6, "below_conduction_band_eV": 2.74}], "further_charges_may_be_stable": true}}, "DD-RSH-CAM": {"method": {"name": "DD-RSH-CAM supercell at one k-point, with the atoms relaxed from where r²SCAN left them after a search in PBEsol, and corrected for its size, with r²SCAN's changes of energy in a larger supercell of 130 atoms", "program": "Our DFT code, after the semilocal runs in VASP 6.6.1, with our own scripts for the search, the relaxations and the size correction", "known_error": "As it's run here, 20 levels of single acceptors were 0.53 eV from measured ones on average, or 122% of their mean depth, and mostly too deep. We count that as a miss. It gave no value for 4 more, which may be the harder ones. The tests of the method as it's run here weren't blind: the calculation, and our rules for which values count, were refined after results on those cases had been seen, though nothing was fitted to them."}, "values": {"host_band_gap_eV": 4.27, "stable_charges": [1, -1], "transition_levels": [{"charges": "+1/-1", "above_valence_band_eV": 1.13, "below_conduction_band_eV": 3.14}], "further_charges_may_be_stable": true}}}, "formation_energy_from_the_elements_in_mid_gap": {"about": "The guest comes from its element at 0 K, and any atom that it replaces returns to its own, so no compound limits their chemical potentials. The Fermi level is in the middle of HSE06's gap, and each method has its own lowest charge there. The elements have r²SCAN's structures and magnetic orders in each method, but for weak moments and moves worth under 0.05 eV, and any change that r²SCAN found in a larger supercell is added in each. Unless it's noted otherwise, the r²SCAN and rev-vdW-DF2 values are VASP's, shifted by our DFT code's difference from it on single points in r²SCAN. The HSE06 value comes from the same code and supercells as its levels, with no dispersion forces. The rev-vdW-DF2 value comes from single points in VASP on r²SCAN's structures and spins, at each charge within 0.5 eV of the lowest in r²SCAN. HSE06's and rev-vdW-DF2's formation energies haven't been checked against measurements. HSE06's value rests on elemental Ti, and a hybrid is poorly suited to a metal with partly filled d bands.", "r²SCAN": {"program": "VASP, shifted towards our DFT code", "charge": -1, "energy_eV": 5.01}, "HSE06": {"program": "our DFT code", "charge": -1, "energy_eV": 5.09, "by_charge_with_fermi_level_at_valence_band_top_eV": {"+1": 5.56, "−1": 6.75}}, "rev-vdW-DF2": {"program": "VASP, shifted towards our DFT code", "charge": -1, "energy_eV": 4.86}, "agreement": {"on_the_sign": "they agree", "spread_eV": 0.23, "spread_as_percent_of_the_mean_size": 5}}, "explaining_quantities": {"about": "These are for the first supercell, and the charges that came out stable, except those whose energy is only an estimate. Each functional relaxes from the last one's structure, and stops once it's predicted to gain under 8 meV more (16 in r²SCAN, after its first step), so distances may be a few hundredths of an Å off its own minimum, or still the last one's. One k-point can split bonds that should be equal, by as much as 6% for a soft centre in a narrow gap, and so a splitting of that size doesn't show a real distortion. A guest's move off its site may be false too. Orbitals are Kohn–Sham ones at the supercell's one k-point, which misses the band edges, and count from that functional's own valence-band top with no correction for the cell's charge, so they aren't transition levels. The nearest atoms needn't all be bonded.", "host_band_edges_on_r²SCAN's_structure_with_the_mean_potentials_aligned": {"r²SCAN": {"valence_band_top_eV": 0.0, "conduction_band_bottom_eV": 2.24}, "HSE06": {"valence_band_top_eV": -0.7, "conduction_band_bottom_eV": 2.63}}, "r²SCAN": {"moments_and_shares": "within VASP's atomic spheres", "nearest_atoms_of_the_replaced_atom_Å": {"O": [1.95, 1.95, 1.95, 1.95, 1.95, 1.95]}, "by_charge": {"+1": {"nearest_atoms_Å": {"O": [1.92, 1.93, 1.95, 1.97, 2.99]}, "guest_off_its_site_Å": 0.16, "largest_move_of_a_host_atom_Å": 1.31, "the_cell's_moment_μB": 0, "highest_filled_orbital": {"eV": -0.22, "percent_on_the_guest": 0}, "lowest_empty_orbital": {"eV": 2.71, "percent_on_the_guest": 0}}, "-1": {"nearest_atoms_Å": {"O": [1.97, 1.97, 1.97, 1.97, 1.97, 1.97]}, "guest_off_its_site_Å": 0.0, "largest_move_of_a_host_atom_Å": 0.04, "the_cell's_moment_μB": 0, "highest_filled_orbital": {"eV": -0.17, "percent_on_the_guest": 0}, "lowest_empty_orbital": {"eV": 2.72, "percent_on_the_guest": 0}}}}, "HSE06": {"moments_and_shares": "Hirshfeld's and Voronoi's, in our DFT code", "nearest_atoms_of_the_replaced_atom_Å": {"O": [1.95, 1.95, 1.95, 1.95, 1.95, 1.95]}, "by_charge": {"+1": {"nearest_atoms_Å": {"O": [1.93, 1.94, 1.96, 1.98, 3.06]}, "guest_off_its_site_Å": 0.18, "largest_move_of_a_host_atom_Å": 1.34, "the_cell's_moment_μB": 0, "highest_filled_orbital": {"eV": -0.24, "percent_on_the_guest": 0}, "lowest_empty_orbital": {"eV": 3.88, "percent_on_the_guest": 0}}, "-1": {"nearest_atoms_Å": {"O": [1.98, 1.98, 1.98, 1.98, 1.99, 1.99]}, "guest_off_its_site_Å": 0.0, "largest_move_of_a_host_atom_Å": 0.04, "the_cell's_moment_μB": 0, "highest_filled_orbital": {"eV": -0.2, "percent_on_the_guest": 0}, "lowest_empty_orbital": {"eV": 3.86, "percent_on_the_guest": 0}}}}, "DD-RSH-CAM": {"moments_and_shares": "Hirshfeld's and Voronoi's, in our DFT code", "nearest_atoms_of_the_replaced_atom_Å": {"O": [1.95, 1.95, 1.95, 1.95, 1.95, 1.95]}, "by_charge": {"+1": {"nearest_atoms_Å": {"O": [1.94, 1.95, 1.97, 1.99, 3.11]}, "guest_off_its_site_Å": 0.21, "largest_move_of_a_host_atom_Å": 1.36, "the_cell's_moment_μB": 0, "highest_filled_orbital": {"eV": -0.25, "percent_on_the_guest": 0}, "lowest_empty_orbital": {"eV": 4.84, "percent_on_the_guest": 0}}, "-1": {"nearest_atoms_Å": {"O": [1.99, 1.99, 1.99, 1.99, 1.99, 1.99]}, "guest_off_its_site_Å": 0.0, "largest_move_of_a_host_atom_Å": 0.04, "the_cell's_moment_μB": 0, "highest_filled_orbital": {"eV": -0.2, "percent_on_the_guest": 0}, "lowest_empty_orbital": {"eV": 4.82, "percent_on_the_guest": 0}}}}}, "structure": {"host": {"relaxed_in": "r²SCAN", "relaxed_by": "our DFT code", "cell": {"a": 3.907}, "sites": [["Sr", "1a", 0, 0, 0], ["Ti", "1b", 0.5, 0.5, 0.5], ["O", "3c", 0, 0.5, 0.5]], "starting_structure": "a measured one from the Crystallography Open Database"}, "defect_in_r²SCAN": {"supercell_vectors_Å": [[3.907, 7.813, 3.907], [3.907, 3.907, -7.813], [-3.907, 7.813, -3.907]], "the_16_nearest_atoms_from_the_guest_by_charge_Å": {"+1": [["O", 0.14, 0.02, 1.86], ["O", -0.02, 1.89, -0.35], ["O", -0.01, -1.9, -0.29], ["O", -1.94, 0.0, -0.05], ["O", 1.94, 0.0, -0.33], ["O", -1.14, -0.02, -2.77], ["Sr", -1.93, -1.91, 1.73], ["Sr", 1.95, -1.97, 1.78], ["Sr", 1.98, 1.94, 1.79], ["Sr", -1.98, 1.93, 1.79], ["Sr", 2.0, 2.0, -2.08], ["Sr", 2.0, -2.05, -2.09], ["Sr", -2.06, 2.09, -2.08], ["Sr", -2.04, -2.13, -2.09], ["Ti", -0.05, 0.0, 3.75], ["Ti", -3.84, -0.02, -0.19]], "-1": [["O", -1.97, 0.0, 0.0], ["O", 1.97, 0.0, 0.0], ["O", 0.01, 0.0, -1.97], ["O", -0.01, -0.01, 1.97], ["O", 0.0, -1.97, -0.01], ["O", 0.0, 1.97, 0.0], ["Sr", 1.94, 1.94, 1.94], ["Sr", 1.94, 1.95, -1.94], ["Sr", -1.94, 1.95, 1.94], ["Sr", -1.95, 1.94, -1.94], ["Sr", 1.94, -1.95, 1.94], ["Sr", 1.94, -1.95, -1.94], ["Sr", -1.94, -1.95, 1.94], ["Sr", -1.95, -1.95, -1.94], ["Ti", 3.87, 0.0, 0.0], ["Ti", 0.0, 0.0, 3.87]]}}}, "notes": {"on all the methods": ["The perfect crystal gains by a distortion that a defect or a carrier set off in another calculation, so it is probably unstable at 0 K. These numbers count from the undistorted form, and a state whose cell has taken up that distortion comes out too low.", "Charges from +1 to −1 were calculated, in a supercell of 60 atoms whose images lie 9.6 Å apart. There, at one mean-value k-point, away from Γ, VASP relaxed 37 defect structures with PBEsol, and then, with r²SCAN, the best at each charge that the defect held. A relaxation stops, often at its first step in the second functional, once it is predicted to gain under 4 meV more in the first or 8 meV in the second (16 after its first step), and that gain is counted. One that runs out of steps may have up to 50 meV left. The size correction (after Kumagai and Oba) uses a static permittivity taken as over 200. In our DFT code's perturbation theory with r²SCAN a polar vibration is imaginary, at 91i cm⁻¹, so the crystal has no static permittivity of its own, and that vibration is taken as real and very soft. Of the structures in PBEsol, 24 began from random distortions, at charges of +1 and −1, and twelve of these came to no usable end. Where PBEsol left other forms near the best there, the lowest few were relaxed in r²SCAN too. Last, at +1, three in PBEsol began with two of the host's O atoms joined, which led to a lower state at a charge of +1. That stage, with its finds carried to nearby charges, lowered the first supercell's own state by 0.22 eV at +1. Since the first supercell's size can decide between close structures, one more of them, at a charge of −1, was relaxed in r²SCAN in a larger one too. No clearly lower state came of that.", "The search didn't go past a charge of +1, at which two O are bonded to each other. Such a state can often take a further hole, so a higher charge may be stable.", "This Ga has no valence electron left to give once the defect's charge is −1, so at +1 the further holes are on the host's atoms.", "Only the nearest neighbours are listed, so longer bonds may be left out.", "Every value leaves out spin–orbit coupling, which in r²SCAN narrows the host's gap by 0.02 eV (1%).", "The host was relaxed with its symmetry kept. On a coarser k-mesh that both codes took, VASP's gap with the supercell's PAW files differs from our DFT code's in HSE06 by −0.077 eV (−2.3%), and in DD-RSH-CAM by −0.089 eV (−2.1%). The conduction-band bottom is set by our DFT code's gap, so depths below it from VASP's cells would change by as much against VASP's own.", "DD-RSH-CAM's share of exact exchange comes from the electronic permittivity in r²SCAN, and wasn't made self-consistent. Fitted to the screening in the random-phase approximation on r²SCAN's bands, its inverse range is 1.43 Å⁻¹.", "The search can still miss a lower structure. In 91 settled defects of a random sample, twelve further random starting structures at each charge that they held lowered the least energy at some Fermi level by over 0.1 eV in 11, in r²SCAN's first supercell. The median of those falls was 0.4 eV (17% of the gap), and the largest 1.9 eV. Counting unstable charges too, 27 of 424 states fell by over 0.1 eV. This record's values include no such further random structures.", "At a charge of +1, the search's last stage replaced its earlier state, for a gain of under 0.5 eV. That earlier state could still be the lower in a larger supercell or a hybrid.", "To scale any error here, 0.1 eV is 3% of this crystal's gap in HSE06. The tests and other runs of ours that the methods' notes cite mostly used earlier builds of the programs."], "on r²SCAN": ["Aligned by the mean electrostatic potential, HSE06's valence-band top lies 0.70 eV below r²SCAN's, and its conduction-band bottom 0.39 eV above r²SCAN's, whose gap is 2.24 eV with the supercell's settings. Unless it is said below, a deep level stays put while those edges move, so its depth changes by that edge's shift.", "With r²SCAN, VASP also relaxed the states that are stable or nearly so in a larger supercell, of 130 atoms whose images lie 12.4 Å apart, and corrected them likewise. That changed their energies by −0.19 eV at +1, −0.09 eV at 0 with the hole trapped and 0.00 eV at −1. The results include those changes, while the structures and the relaxation that follows a capture are the first cell's. Any other charge takes the change of the nearest one that was repeated without a trapped carrier. Counting from the valence-band top, the first cell alone gave (+1/−1) at 0.33 eV.", "The level (+1/−1) takes more than one electron at once (negative U), and there the charge 0 lies 0.14 eV higher with its hole self-trapped (and its self-interaction taken out).", "At a charge of −1, it has 6 O at 1.97 Å, where Ti had 6 O at 1.95 Å.", "The following capture's numbers are only for information, and aren't settled, since one of its two states is never stable. At a charge of 0 the defect can capture an electron from the conduction-band bottom, which frees 3.04 eV. The atoms then move, by 1.8 amu^½ Å in mass-weighted distance, and give 0.92 eV to phonons, so the emission peaks at 2.12 eV. Of that relaxation, 0.35 eV is the correction for the cell's size, mostly for the ions' polarisation beyond it. The motion and its forces are only those within the cell. By the forces that set off that motion, the phonons' mean energy is 58 meV, and so the Huang–Rhys factor is 16. That makes the band 0.54 eV wide at half its height in the cold, and 0.61 eV at 300 K. The two states' parabolas cross 1.2 eV up, which is the classical barrier to capture without light. Any error in HSE06's gap passes into these energies. This capture is at the level (0/−1), 0.29 eV above the valence-band top and 3.04 eV below the conduction-band bottom. That isn't among the levels above, since the state at a charge of 0 misses being stable by 0.14 eV where it comes nearest. In that state the hole traps itself. 57% of its orbital is on one O, with 23% in all on two more O nearby. The first O's bond to Ti, of 1.90 Å, lengthens by 0.16 Å, its bond to Ga, of 1.97 Å, lengthens by 0.02 Å, and its 4 bonds to Sr, of 2.75 Å, lengthen by between 0.01 and 0.05 Å.", "With the Fermi level at the valence-band top, the formation energy is 1.40 eV at a charge of 0. By these runs that charge is never stable.", "O₂ is taken as no richer than at 1000 K and 1 bar, and all else is at 0 K. With the Fermi level less than 1.65 eV below the conduction-band bottom its energy is below zero, so it would form until it had pushed the Fermi level back.", "The level (+1/−1) lies inside r²SCAN's own valence band, and would leave the gap if it moved with that edge to HSE06's. In such a compound of Ti, HSE06's gap may be too wide as well as too narrow, and the levels' depths err with it. The edges' error also passes into the formation energies of charged states, and of those with a shallow or localised carrier.", "The chemical potentials rest on energies at 0 K in r²SCAN, by our DFT code, of the elements, the host and any competing phases, each relaxed within its symmetry and searched for lower magnetic states in small cells. Those phases were picked from lists of known and predicted crystals by earlier calculations and learned potentials' estimates, so one may have been missed. Unmeasured cells that seem to be only the host with a little of the guest weren't counted.", "Between the charges +1 and −1 this Ga's Bader charge changes by only 0.06 e, so the carriers that make that difference probably lie mostly on the host's atoms."], "on HSE06": ["Our DFT code then relaxed the perfect cell and three of the defect's structures in HSE06, on the same lattice. The perfect cell's atoms hardly moved. The valence-band top is the perfect cell's highest level, moved by HSE06's step from its k-point to the true top, and the gap of 3.3 eV is HSE06's by our DFT code.", "At each structure's end our DFT code searched for a lower electronic state, with the net spin free. The atoms were held in that search, so it can miss a state that is lower only once they have moved. For the states that count it found none more than 0.03 eV lower.", "With r²SCAN, VASP also relaxed the states that are stable or nearly so in a larger supercell, of 130 atoms whose images lie 12.4 Å apart, and corrected them likewise. That changed their energies by −0.19 eV at +1, −0.09 eV at 0 and 0.00 eV at −1. HSE06 wasn't run in that cell, and its energies at those charges are given the same changes. Any other charge takes the change of the nearest one that was repeated without a trapped carrier. Where its own hole is spread and not trapped, that state takes the change of the one without it.", "As the Fermi level rises through the gap, the defect's charge goes from +1 to −1. (+1/−1) lies 0.60 eV above the valence-band top and 2.74 eV below the conduction-band bottom. It takes more than one electron at once (negative U), and there the charge 0 lies 0.42 eV higher.", "Counting from the valence-band top, the study from r²SCAN's energies, in the same gap, has (+1/−1) at 0.43 eV.", "At a charge of −1, it has 6 O at 1.98 Å, where Ti had 6 O at 1.95 Å.", "The defect's own relaxation in HSE06 gained 0.09 eV at +1, 0.03 eV at 0 and 0.03 eV at −1.", "The following capture's numbers are only for information, and aren't settled, since one of its two states isn't counted as stable. At a charge of 0 the defect can capture an electron from the conduction-band bottom, which frees 3.16 eV. The atoms then move, by 2.1 amu^½ Å in mass-weighted distance, and give 1.14 eV to phonons, so the emission peaks at 2.02 eV. Of that relaxation, 0.37 eV is the correction for the cell's size, mostly for the ions' polarisation beyond it. The motion and its forces are only those within the cell. By the forces that set off that motion, the phonons' mean energy is 58 meV, and so the Huang–Rhys factor is 20. That makes the band 0.60 eV wide at half its height in the cold, and 0.67 eV at 300 K. The two states' parabolas cross 0.90 eV up, which is the classical barrier to capture without light. Any error in HSE06's gap passes into these energies. This capture is at the level (0/−1), 0.17 eV above the valence-band top and 3.16 eV below the conduction-band bottom. That isn't among the levels above, since the state at a charge of 0 misses being stable by 0.42 eV where it comes nearest. In that state, with one unpaired electron and 64% of the atoms' spin on one O, it has 6 O at 1.92 to 2.03 Å, where Ti had 6 O at 1.95 Å.", "In such a compound of Ti, HSE06's gap may be too wide as well as too narrow, and the levels' depths err with it.", "At a charge of +1, some of the holes are in a bond between the host's own O atoms. In HSE06 the lowest such bond that we found in the perfect crystal, calculated likewise, has its own level (+2/0) 0.53 eV above the valence-band top. The defect's state in HSE06 lies only 0.13 eV lower than it would with such holes in such bonds far away, so the level (+1/−1) is nearly the host's own."], "on DD-RSH-CAM": ["Our DFT code then relaxed the perfect cell and three of the defect's structures in DD-RSH-CAM, on the same lattice. The perfect cell's atoms hardly moved. The valence-band top is the perfect cell's highest level, moved by DD-RSH-CAM's step from its k-point to the true top, and the gap of 4.3 eV is DD-RSH-CAM's by our DFT code. DD-RSH-CAM's share of exact exchange falls from 100% at short range to 18% at long range, which is the inverse of the crystal's electronic permittivity, and is half way between at 0.3 Å. Where a band edge is made of d levels whose shell isn't full, DD-RSH-CAM's gap can be far too wide: by 1 to 3 eV in the monoxides from MnO to NiO (Liu et al., 2020, J. Phys.: Condens. Matter 32, 015502). In our tests it is 0.7 eV too wide in TiO₂, whose shell is empty, and in LiCoO₂, whose cobalt has no moment, it is 6.5 eV where HSE06 gives 4.2.", "At each structure's end our DFT code searched for a lower electronic state, with the net spin free. The atoms were held in that search, so it can miss a state that is lower only once they have moved. For the states that count it found none more than 0.03 eV lower.", "With r²SCAN, VASP also relaxed the states that are stable or nearly so in a larger supercell, of 130 atoms whose images lie 12.4 Å apart, and corrected them likewise. That changed their energies by −0.19 eV at +1, −0.09 eV at 0 and 0.00 eV at −1. DD-RSH-CAM wasn't run in that cell, and its energies at those charges are given the same changes. Any other charge takes the change of the nearest one that was repeated without a trapped carrier. Where its own hole is spread and not trapped, that state takes the change of the one without it.", "As the Fermi level rises through the gap, the defect's charge goes from +1 to −1. (+1/−1) lies 1.13 eV above the valence-band top and 3.14 eV below the conduction-band bottom. It takes more than one electron at once (negative U), and there the charge 0 lies 0.27 eV higher.", "Counting from the valence-band top, the study from r²SCAN's energies, in HSE06's gap of 3.3 eV, has (+1/−1) at 0.43 eV. That puts (+1/−1) 2.91 eV below HSE06's conduction-band bottom.", "At a charge of −1, it has 6 O at 1.99 Å, where Ti had 6 O at 1.95 Å.", "The defect's own relaxation in DD-RSH-CAM gained 0.15 eV at +1, 0.08 eV at 0 and 0.05 eV at −1.", "The following capture's numbers are only for information, and aren't settled, since one of its two states isn't counted as stable. At a charge of 0 the defect can capture an electron from the conduction-band bottom, which frees 3.41 eV. The atoms then move, by 2.5 amu^½ Å in mass-weighted distance, and give 1.39 eV to phonons, so the emission peaks at 2.02 eV. Of that relaxation, 0.39 eV is the correction for the cell's size, mostly for the ions' polarisation beyond it. The motion and its forces are only those within the cell. By the forces that set off that motion, the phonons' mean energy is 58 meV, and so the Huang–Rhys factor is 24. That makes the band 0.67 eV wide at half its height in the cold, and 0.74 eV at 300 K. The two states' parabolas cross 0.74 eV up, which is the classical barrier to capture without light. Any error in DD-RSH-CAM's gap passes into these energies. This capture is at the level (0/−1), 0.86 eV above the valence-band top and 3.41 eV below the conduction-band bottom. That isn't among the levels above, since the state at a charge of 0 misses being stable by 0.27 eV where it comes nearest. In that state, with one unpaired electron and 76% of the atoms' spin on one O, it has 6 O at 1.91 to 2.04 Å, where Ti had 6 O at 1.95 Å."]}, "run_times": ["HSE06 single point, with a search for lower states, in our DFT code, 2 runs (60 atoms): 111 to 207 s each on 8 vCPUs (AMD EPYC, Intel Xeon).", "HSE06 relaxation, with a search for lower states, in our DFT code, 4 runs (60 atoms): 83 to 1,175 s each on 8 vCPUs (AMD EPYC, Intel Xeon).", "HSE06 band edges of the host in our DFT code (5 atoms): 6 s on 16 vCPUs (AMD EPYC).", "DD-RSH-CAM single point, with a search for lower states, in our DFT code, 2 runs (60 atoms): 158 to 386 s each on 8 vCPUs (AMD EPYC, Intel Xeon).", "DD-RSH-CAM relaxation, with a search for lower states, in our DFT code, 4 runs (60 atoms): 120 to 2,322 s each on 8 vCPUs (AMD EPYC, Intel Xeon).", "DD-RSH-CAM band edges of the host in our DFT code (5 atoms): 7 s on 16 vCPUs (AMD EPYC).", "HSE06 single point of a reference in our DFT code, 2 runs (2 to 4 atoms): 37 s each on 8 vCPUs (AMD EPYC).", "r²SCAN single point, with a search for lower states, in our DFT code, 3 runs (60 atoms): 43 to 83 s each on 8 vCPUs (AMD EPYC, Intel Xeon).", "r²SCAN single point of a reference in our DFT code, 2 runs (2 to 4 atoms): 4 to 6 s each on 8 vCPUs (AMD EPYC)."]}